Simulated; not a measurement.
{"molecule": "Pd(OAc)2", "what": "How bis(acetato)palladium ionises, takes up an electron and breaks into ions, in the gas", "formula": "C4H6O4Pd", "ligands": {"OAc": "acetato"}, "about": "Each species is calculated as one molecule in vacuum, in its lowest form found. Molecules are chosen to fill series, and some have never been made.", "series": ["The ions of M(OAc)2, in the gas", "The ions of PdX2, in the gas", "Ions by the loss of OAc from M(OAc)2, in the gas", "Ions by the loss of X from PdX2, in the gas"], "method": {"program": "PySCF 2.15.1, with density fitting. Our own code converges most of its orbitals, by direct minimisation, moves the atoms, and does some of its sums in a faster order.", "structures": "Relaxed in ωB97X-D3(BJ) and def2-TZVP (def2-SVP on C and H past 12 atoms), with core potentials beyond Kr, and with diffuse s and p functions for an anion. Differences of its forces gave the harmonic vibrations. Hirshfeld's charges and spins rest on spherical, spin-restricted Hartree–Fock atoms in their ground configurations, with fractional fillings.", "search": "A neutral's shapes, conformers and spins were searched with the learned potential OrbMol-v2, and then with DFT. Each ion was relaxed in its likely spins, first in def2-SVP, from the neutral's structure, from forms that the potential proposed and, with up to 8 atoms, from stretched and bent ones. It's the lowest form that any start reached, even if its bonds changed. Other isomers weren't searched for, and may lie lower.", "energies": "Differences of single points on those structures, with all electrons and scalar relativity (X2C), in x2c-TZVPPall with diffuse s, p and d functions (on H, x2c-TZVPall with a diffuse s). Each electronic state is the lowest found in ωB97X-D3(BJ), and the other methods start from it. Open shells are unrestricted, and so is a singlet where that was found to lower it. The main method is ωB97M-V, whose VV10 term is added after convergence, and B2GP-PLYP is a double hybrid. Each species has the spin that is lowest in ωB97M-V, unless all three other functionals put another lower. PBE0, and r²SCAN more so, tend to spread a hole or an extra electron too widely, which makes such ions too stable. An anion counts only if it holds its electron, in ωB97M-V and at its own structure, since the energy of one that doesn't depends on the basis.", "shared_terms": "Every method's value includes the same spin–orbit shift, from two-component X2C with Boettger's screening, in a split-valence basis, with 30% exact and 70% non-collinear Slater exchange, whose spin part is scaled where a transition metal's spin would otherwise change. In tests that scaling itself lowered a state by up to 0.14 eV (2% of an ionisation energy), and which states had it isn't recorded. The shift can also miss much of a degenerate level's lowering, which matters most in small radicals of heavy metals. Adiabatic values and thresholds are for 0 K, with the same unscaled zero-point energies. Vertical ones have none. An affinity is positive where the anion lies below the neutral.", "neutrals_whose_search_was_refined_in_PBE0-D3(BJ)_in_dft": ["Pd(OAc)2", "Pd(OAc)", "OAc"]}, "checks_against_measurements": ["On 24 measured vertical ionisation energies of transition metals' compounds (d⁰ and d¹⁰ halides and oxides, metallocenes and two carbonyls), ωB97M-V is off by a mean of 0.22 eV (2.3%), which passes the limit of 5% that was set beforehand, as do its trends. It had no case like this one, so this counts as unchecked.", "On 23 measured adiabatic ionisation energies of transition metals' compounds (small oxides, carbonyls, Cp compounds and three monofluorides), ωB97M-V is off by a mean of 0.22 eV (2.9%), which passes the limit of 5% that was set beforehand, as do its trends. It had no case like this one, so this counts as unchecked.", "On 36 measured adiabatic electron affinities of transition metals' compounds (mostly oxides and carbonyls, with only two halides), ωB97M-V is off by a mean of 0.20 eV (9.8%), which passes the limit of 12% that was set beforehand, as do its trends. It had no case like this one, so this counts as unchecked.", "On 14 measured vertical detachment energies (two thirds of them of metal halides' closed-shell anions), ωB97M-V is off by a mean of 0.13 eV (2.7%), but that is too few to judge. It gave no value for 1 more. Its mean signed error is -2.0%, and its largest is 0.22 eV. Its differences between related molecules are 17% off, and 5 of the 5 that are clearly not zero have the right sign. The other methods' mean errors are PBE0-D3(BJ) 11.1% on 14, r²SCAN-D4 15.0% on 14, B2GP-PLYP-D3(BJ) 5.4% on 14, CCSD(T) 1.2% on 14.", "On 16 measured thresholds of dissociative ionisation (of halomethanes, three hydrides and three carbonyls), ωB97M-V is off by a mean of 0.25 eV (2.1%), which passes the limit of 3% that was set beforehand, as do its trends. It had no case like this one, so this counts as unchecked.", "Vertical affinities and the other thresholds have no check of their own."], "check_of_the_search": "120 of these molecules, of up to 25 atoms, were drawn at random and calculated again from other starts, with twice the search. Of 63 main-group ones, 59 kept their ionisation energies and adiabatic affinity within 0.05 eV (about 0.5% of an ionisation energy), and in 1 a value changed by over 0.2 eV or only one search found the ion. Of 57 with a transition metal, 54 kept their ionisation energies and adiabatic affinity within 0.05 eV (about 0.5% of an ionisation energy), and in none a value changed by over 0.2 eV or only one search found the ion.", "check_in_a_second_code": "Psi4 1.11 repeated ωB97M-V's single points for 56 small molecules drawn at random, from its own first guess and with no search for the electronic state. Of 99 adiabatic ionisation energies and affinities, 88 agree within 0.02 eV (about 0.2% of an ionisation energy, or 1% of an affinity), and 9 differ by over 0.1 eV. In 8 of those Psi4's total energies are the higher, as they would be if it stopped in a higher state. The median difference is 0.3 meV. ", "doubts": ["Some of these results are doubtful; see the notes after them."], "ionisation": {"vertical_ionisation_energy": {"eV": {"ωB97M-V": 9.63, "PBE0-D3(BJ)": 9.31, "r²SCAN-D4": 9.04, "B2GP-PLYP-D3(BJ)": 9.46}, "agreement": "They agree on its sign, and span 0.59 eV (6% of ωB97M-V's).", "of_which_eV": {"spin–orbit": -0.07}}, "adiabatic_ionisation_energy": {"eV": {"ωB97M-V": 9.51, "PBE0-D3(BJ)": 9.2, "r²SCAN-D4": 8.97, "B2GP-PLYP-D3(BJ)": 9.36}, "agreement": "They agree on its sign, and span 0.54 eV (6% of ωB97M-V's).", "of_which_eV": {"zero-point": -0.01, "spin–orbit": -0.08}}, "the_ion's_relaxation_from_the_neutral's_structure_in_ωB97M-V_eV": -0.11, "the_orbital_that_is_emptied_in_ωB97M-V": {"percent_on": {"Pd 4d": 74, "O 2p": 16}, "rms_radius_Å": 1.3, "without_that_electron_it_is_a": "doublet"}}, "attachment": {"vertical_electron_affinity": {"eV": {"ωB97M-V": 0.83, "PBE0-D3(BJ)": 0.79, "r²SCAN-D4": 0.66, "B2GP-PLYP-D3(BJ)": 0.94}, "agreement": "They agree on its sign, and span 0.28 eV (34% of ωB97M-V's).", "of_which_eV": {"spin–orbit": -0.02}}, "adiabatic_electron_affinity": {"eV": {"ωB97M-V": 2.16, "PBE0-D3(BJ)": 1.97, "r²SCAN-D4": 1.76, "B2GP-PLYP-D3(BJ)": 2.11}, "agreement": "They agree on its sign, and span 0.40 eV (19% of ωB97M-V's).", "of_which_eV": {"zero-point": 0.08, "spin–orbit": 0.0}}, "anion's_vertical_detachment_energy": {"eV": {"ωB97M-V": 3.4, "PBE0-D3(BJ)": 3.16, "r²SCAN-D4": 2.84, "B2GP-PLYP-D3(BJ)": 3.57}, "agreement": "They agree on its sign, and span 0.73 eV (21% of ωB97M-V's).", "of_which_eV": {"spin–orbit": -0.04}}, "the_ion's_relaxation_from_the_neutral's_structure_in_ωB97M-V_eV": -1.23, "the_extra_electron's_orbital_in_the_relaxed_anion_in_ωB97M-V": {"percent_on": {"Pd 4d": 65, "O 2p": 30}, "rms_radius_Å": 1.6, "note": "One of the two states is a broken-symmetry singlet, which can make this orbital too local.", "without_that_electron_it_is_a": "singlet"}}, "breaking": {"a_threshold_is": "The least energy that an electron has to bring, for two parts at rest in their lowest forms. An ion can appear later than that, since no barrier or rate of breaking is calculated, and attachment happens only at the molecule's resonances, which aren't calculated either. A negative threshold means that the step gives out energy. To break a bond into neutrals or an ion pair, an electron usually has to excite the molecule first, which can take several eV more than the energy given. Only the breaks that are listed were calculated, and another, such as one within a ligand or the loss of H2 or HX, may need less.", "breaks": [{"parts": [{"species": "Pd(OAc)", "name": "(acetato)palladium", "spins": {"Pd(OAc)": "doublet", "Pd(OAc)⁺": "singlet", "Pd(OAc)⁻": "singlet"}, "in_ωB97M-V_eV": {"adiabatic ionisation energy": 8.62, "adiabatic electron affinity, to Pd(OAc)⁻ (rearranged)": 1.35}, "notes": ["Pd(OAc)⁻ has 1 stretched or broken Pd–O bond (4.23 Å).", "In the search's def2-SVP, the lowest form with the neutral's bonds is a singlet 0.2 eV higher, which may not be a minimum."]}, {"species": "OAc", "name": "the neutral radical of the acetato ligand", "spins": {"OAc": "doublet", "OAc⁺": "singlet", "OAc⁻": "singlet"}, "in_ωB97M-V_eV": {"adiabatic ionisation energy, to OAc⁺ (rearranged)": 7.61, "adiabatic electron affinity": 3.23}, "notes": ["OAc⁺ has 1 stretched or broken C–C bond (2.47 Å) and 1 new C–O contact at a bonding distance (1.56 Å).", "In the search's def2-SVP, the lowest form with the neutral's bonds is a triplet 3.3 eV higher, which may not be a minimum."]}], "thresholds": [{"bond dissociation energy at 0 K": "Pd(OAc)2 → Pd(OAc) + OAc", "eV": {"ωB97M-V": 3.39, "PBE0-D3(BJ)": 3.33, "r²SCAN-D4": 3.54, "B2GP-PLYP-D3(BJ)": 3.43}, "agreement": "They agree on its sign, and span 0.21 eV (6% of ωB97M-V's).", "of_which_eV": {"zero-point": -0.16, "spin–orbit": 0.0}}, {"dissociative ionisation": "e⁻ + Pd(OAc)2 → Pd(OAc)⁺ + OAc + 2 e⁻", "eV": {"ωB97M-V": 12.01, "PBE0-D3(BJ)": 11.85, "r²SCAN-D4": 11.88, "B2GP-PLYP-D3(BJ)": 11.95}, "agreement": "They agree on its sign, and span 0.16 eV (1% of ωB97M-V's).", "of_which_eV": {"zero-point": -0.16, "spin–orbit": -0.01}, "dissociation_energy_of_Pd(OAc)2⁺_into_these_in_ωB97M-V_eV": 2.5}, {"dissociative ionisation": "e⁻ + Pd(OAc)2 → Pd(OAc) + OAc⁺ (rearranged) + 2 e⁻", "eV": {"ωB97M-V": 11.0, "PBE0-D3(BJ)": 11.2, "r²SCAN-D4": 11.56, "B2GP-PLYP-D3(BJ)": 11.06}, "agreement": "They agree on its sign, and span 0.56 eV (5% of ωB97M-V's).", "of_which_eV": {"zero-point": -0.07, "spin–orbit": 0.0}, "dissociation_energy_of_Pd(OAc)2⁺_into_these_in_ωB97M-V_eV": 1.49}, {"dissociative attachment": "e⁻ + Pd(OAc)2 → Pd(OAc)⁻ (rearranged) + OAc", "eV": {"ωB97M-V": 2.04, "PBE0-D3(BJ)": 2.02, "r²SCAN-D4": 2.26, "B2GP-PLYP-D3(BJ)": 1.88}, "agreement": "They agree on its sign, and span 0.38 eV (19% of ωB97M-V's).", "of_which_eV": {"zero-point": -0.18, "spin–orbit": 0.02}, "dissociation_energy_of_Pd(OAc)2⁻_into_these_in_ωB97M-V_eV": 4.2}, {"dissociative attachment": "e⁻ + Pd(OAc)2 → Pd(OAc) + OAc⁻", "eV": {"ωB97M-V": 0.16, "PBE0-D3(BJ)": 0.31, "r²SCAN-D4": 0.67, "B2GP-PLYP-D3(BJ)": 0.27}, "agreement": "They agree on its sign, and span 0.51 eV (319% of ωB97M-V's).", "of_which_eV": {"zero-point": -0.13, "spin–orbit": 0.0}, "dissociation_energy_of_Pd(OAc)2⁻_into_these_in_ωB97M-V_eV": 2.32}, {"ion pair": "e⁻ + Pd(OAc)2 → Pd(OAc)⁺ + OAc⁻ + e⁻", "eV": {"ωB97M-V": 8.78, "PBE0-D3(BJ)": 8.84, "r²SCAN-D4": 9.01, "B2GP-PLYP-D3(BJ)": 8.78}, "agreement": "They agree on its sign, and span 0.23 eV (3% of ωB97M-V's).", "of_which_eV": {"zero-point": -0.13, "spin–orbit": -0.01}}]}], "notes": ["In ωB97M-V the lowest dissociative ionisation here is e⁻ + Pd(OAc)2 → Pd(OAc) + OAc⁺ (rearranged) + 2 e⁻, at 11.00 eV. It's the lowest in the other methods too.", "Of the thresholds given, the lowest whose ion keeps its own bonds is e⁻ + Pd(OAc)2 → Pd(OAc)⁺ + OAc + 2 e⁻, at 12.01 eV.", "In ωB97M-V the lowest dissociative attachment here is e⁻ + Pd(OAc)2 → Pd(OAc) + OAc⁻, at 0.16 eV. It's the lowest in the other methods too."]}, "structures": [{"species": "Pd(OAc)2", "spin": "singlet", "in_ωB97X-D3(BJ)": {"parts": [{"part": "Pd", "count": 1, "Hirshfeld_charge_e": 0.66}, {"part": "OAc", "count": 2, "distances_Å": {"Pd–O": [2.038, 2.039]}, "Hirshfeld_charge_e": -0.33}], "angles_degrees": {"O–Pd–O": [64, 116, 180]}, "zero_point_energy_eV": 2.836, "atoms_Å": "Pd 0.000 0.000 0.000; O 1.194 1.650 -0.092; C 0.524 2.073 -1.090; C 0.828 3.383 -1.745; O -0.436 1.331 -1.481; H 0.289 4.175 -1.202; H 0.485 3.375 -2.788; H 1.904 3.593 -1.685; O 0.436 -1.331 1.481; C -0.532 -2.067 1.098; C -0.887 -3.334 1.809; O -1.196 -1.649 0.094; H -1.562 -3.085 2.643; H -1.407 -4.019 1.127; H 0.017 -3.800 2.223"}}, {"species": "Pd(OAc)2⁺", "spin": "doublet", "⟨S²⟩_in_ωB97M-V": 0.75, "spins_relaxed": ["doublet", "quartet"], "starts_relaxed": {"by the learned potential": 28, "by DFT": 3}, "in_ωB97X-D3(BJ)": {"parts": [{"part": "Pd", "count": 1, "Hirshfeld_charge_e": 1.08, "Hirshfeld_spin": 0.88}, {"part": "OAc", "count": 2, "distances_Å": {"Pd–O": [1.999, 2.0]}, "Hirshfeld_charge_e": -0.04, "Hirshfeld_spin": 0.06}], "angles_degrees": {"O–Pd–O": [64, 116, 180]}, "zero_point_energy_eV": 2.827, "atoms_Å": "Pd 0.000 0.000 0.000; O -0.078 1.339 -1.483; C -0.602 2.222 -0.711; C -0.943 3.594 -1.138; O -0.772 1.780 0.484; H -1.175 3.608 -2.212; H -1.779 3.979 -0.539; H -0.060 4.231 -0.960; O 0.770 -1.780 -0.485; C 0.600 -2.223 0.710; C 0.936 -3.596 1.137; O 0.076 -1.339 1.483; H 1.168 -3.612 2.210; H 0.051 -4.231 0.958; H 1.771 -3.983 0.537"}}, {"species": "Pd(OAc)2⁻", "spin": "doublet", "⟨S²⟩_in_ωB97M-V": 0.75, "starts_relaxed": {"by the learned potential": 24, "by DFT": 2}, "in_ωB97X-D3(BJ)": {"parts": [{"part": "Pd", "count": 1, "Hirshfeld_charge_e": 0.45, "Hirshfeld_spin": 0.84}, {"part": "OAc", "count": 2, "distances_Å": {"Pd–O": [2.302, 2.317]}, "Hirshfeld_charge_e": -0.72, "Hirshfeld_spin": 0.08}], "angles_degrees": {"O–Pd–O": [57, 123, 180]}, "zero_point_energy_eV": 2.751, "atoms_Å": "Pd 0.000 0.000 0.000; O 1.401 1.813 -0.346; C 0.585 2.266 -1.194; C 0.890 3.602 -1.864; O -0.491 1.679 -1.497; H 0.335 4.394 -1.336; H 0.550 3.593 -2.910; H 1.964 3.831 -1.810; O 0.490 -1.678 1.500; C -0.590 -2.260 1.203; C -0.950 -3.552 1.929; O -1.402 -1.809 0.350; H -1.678 -3.319 2.723; H -1.428 -4.259 1.235; H -0.061 -4.007 2.389"}}], "notes_on_the_results": {"doubts": ["In ωB97M-V, Pd(OAc)2 at the anion's structure is a mixture of spins (⟨S²⟩ is 0.26, against 0.00 for a pure singlet), and no energy is corrected for that."]}, "run_times": ["ωB97X-D3(BJ) relaxations of a neutral species, with its vibrations, and its single points in four functionals and with spin–orbit coupling, and its ions at that structure, its Hartree–Fock orbitals and its dipole in small fields, in PySCF (15 atoms): 1,147 s on 8 vCPUs (AMD EPYC).", "search over the ions' shapes, conformers and spins, with the learned potential OrbMol-v2, 3 runs (7 to 15 atoms): 48 to 82 s each on 4 vCPUs (AMD EPYC).", "ωB97X-D3(BJ) relaxations of a cation, with its vibrations, and its single points in four functionals and with spin–orbit coupling, in PySCF (15 atoms): 2,027 s on 8 vCPUs (AMD EPYC).", "ωB97X-D3(BJ) relaxations of an anion, with its vibrations, and its single points in four functionals and with spin–orbit coupling, in PySCF (15 atoms): 1,963 s on 8 vCPUs (AMD EPYC).", "ωB97X-D3(BJ) relaxations of a neutral species, with its vibrations, and its single points in four functionals and with spin–orbit coupling, and its ions at that structure, its Hartree–Fock orbitals and its dipole in small fields, in PySCF, 2 runs (7 to 8 atoms): 346 to 1,604 s each on 4 vCPUs (AMD EPYC).", "ωB97X-D3(BJ) relaxations of a cation, with its vibrations, and its single points in four functionals and with spin–orbit coupling, in PySCF, 2 runs (7 to 8 atoms): 206 to 1,592 s each on 4 vCPUs (AMD EPYC).", "ωB97X-D3(BJ) relaxations of an anion, with its vibrations, and its single points in four functionals and with spin–orbit coupling, in PySCF, 2 runs (7 to 8 atoms): 265 to 1,806 s each on 4 vCPUs (AMD EPYC).", "a repeat of two charges' ωB97M-V single points, for the orbital between them, in PySCF (15 atoms): 354 s on 8 vCPUs (AMD EPYC)."]}